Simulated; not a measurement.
{"formula": "ScCu5", "space_group": "P6/mmm", "property": "Bader charges", "method": {"name": "r²SCAN, with Bader's analysis of the density", "program": "our DFT code", "known_error": "In our tests on over 100 crystals, our DFT code's and VASP's mean charges of an element differed by 0.01 e in the median, and by about 0.3 e at most, in perchlorates, where our DFT code's match a calculation with all the electrons."}, "notes": ["Sites are numbered by element in the order of the structure's list, and are given only where an element's atoms differ by 0.05 e or more.", "A Bader charge is not an oxidation state: in a salt it's usually smaller, and in an alloy it also counts how the atoms share the space.", "Our own script averages the atoms' charges, and gives any maximum of the density on a bond between two like atoms of a non-metal or metalloid to those atoms.", "Electrons between the atoms, as in an electride, count as an atom's unless the density has a maximum there."], "structure": {"cell": {"a": 4.842, "c": 4.039}, "sites": [["Sc", "1a", 0, 0, 0], ["Cu", "2c", "1/3", "2/3", 0], ["Cu", "3g", 0.5, 0, 0.5]], "relaxed_in": "r²SCAN", "starting_structure": "a calculated one from the Alexandria database"}, "values": {"mean_charges_e": {"Sc": 1.65, "Cu": -0.33}, "charges_of_unlike_sites_e": {"Cu1": -0.4, "Cu2": -0.28}, "mean_basin_volumes_Å3": {"Sc": 11.7, "Cu": 14.1}}, "ground_state": {"method": "r²SCAN", "program": "our DFT code", "energy_above_hull_meV_per_atom": 33, "magnetic_order": "none"}, "notes_on_the_results": {"notes": ["The remaining notes are on the crystal's structure and ground state.", "The crystal lies 33 meV per atom above another structure of this formula, one built by analogy with a form of LuCu₅, in space group F-43m."]}, "run_times": {"this_property": ["Our DFT code, r²SCAN single point with Bader charges (6 atoms, 1,200 k-points): 22 s on 4 vCPUs (Intel Xeon)."]}}